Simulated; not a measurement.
{"fragment": "Cl", "formula": "Cl", "covered_by": "C2H5*, 5 in the cell, or 5.5 a nm²", "face": "CoAl(110)", "about": "Part of a network of reactions for the thermal atomic layer deposition of CoAl on itself. The slab was cut from the crystal at rev-vdW-DF2's lattice (a = 2.839 Å), and is 6.2 Å thick, with its lowest 50% of atoms held and Al and Co outermost. It's the face that NiAl and RhAl have lowest in rev-vdW-DF2, and its surface energy is 5% above that of CoAl's own lowest, (210), at the middle of the film's range of chemical potentials. In rev-vdW-DF2's tests of this slab with Cl, CO and an adatom, a finer k-mesh than the energies' moved an energy of adsorption by up to 0.02 eV (0.8%), a wider cell (where the site was the same) by 0.006 eV (0.3%), and more held layers by 0.04 eV (1.9%), where the percentages are of those energies' mean size. The clean slab has no moment in rev-vdW-DF2, but r²SCAN+rVV10 has a magnetic state that is 41 meV an atom lower, which isn't used.", "method": "Plane-wave PAW DFT in our DFT code. rev-vdW-DF2 made the structures and vibrations, from starts that learned potentials proposed, and r²SCAN+rVV10, optB88-vdW and RPBE are single points on those structures. optB88-vdW is close kin to rev-vdW-DF2, so their agreement shows little. RPBE has no dispersion, so it binds large fragments too weakly, to the slab and to each other. A star marks what is adsorbed. Energies are electronic, with no zero-point energy unless they say so. PET-MAD ran with D3 dispersion. The slab is Al32Co32, with its lowest 32 atoms held, in a cell of 0.91 nm² by 22.5 Å, with a dipole correction. Its k-mesh is 2×2 shifted for structures and 3×3 shifted for energies, which are extrapolated from a Gaussian smearing of 0.2 eV. Each energy had a search for lower electronic states. rev-vdW-DF2's also tested for a magnet, and the other methods have spin only where it found one. In a bond or a structure the slab's atoms are marked (s) and the layer's (l), and z is from the slab's highest atom under the layer alone. Atoms count as bonded within 1.22 times the sum of their covalent radii plus 0.1 Å, and hollows of different stacking aren't told apart. Wavenumbers are with the slab held still, so by the reduced mass the stretch of a bond to one of its atoms is too low, by up to about half where that atom is much the lighter. The layer is held still too, so the stretch of a heavy atom's bond to one of its light atoms can be several times too low. The layer's copies are spectators, and whatever the equation names is added to them. Every structure has that same count, which stay whole on the slab but are arranged anew, and its energy is taken against the layer alone, as its own search arranged it, which needn't be the lowest way. What is added can squeeze the spectators into the rest of a small cell, which can cost more than on a wide face at this coverage. Only a metal atom that is added, bare or in a complex, may bond to spectators, and not if one of its ligands is their like. Any other bond to one counts as another species, and so as another step. Whether such a layer would form, or last at a process's temperature, isn't tested here.", "the_layer_alone_in_rev-vdW-DF2": {"copies_by_their_bonds": {"C to 1 Al and 2 Co; H to 1 Co": 3, "C to 1 Co": 1, "C to 1 Al and 1 Co": 1}}, "known_errors": ["Against 9 binding energies of H, O and small molecules on Ru, Rh and Ir, derived from measurements, the mean absolute error was 0.33 eV (29% of the mean size) in rev-vdW-DF2, 0.49 (43%) in r²SCAN+rVV10, 0.33 (29%) in optB88-vdW and 0.29 (25%) in RPBE. In rev-vdW-DF2, all of them were too strong. RPBE's error is mostly that of NH₃ and two alkanes, which it binds too weakly or not at all. In rev-vdW-DF2, 7 differences between them of over 0.2 eV (0.61 on average) were 25% off, and 100% had the right sign. So rev-vdW-DF2 missed our pass mark (0.2 eV and 25%, with differences under 50% off and 85% right in sign). Trends between faces are barely tested. No measured case had a halogen, a precursor or a large ligand, or was on Mo or a compound.", "That check is of clean faces. Among spectators only two values were checked, water's binding among O on Ru and CO's barrier to burning among O on Rh (with 0.44 of a layer, against the measured 0.5), and the mean absolute error was 0.18 eV (20% of the mean size) in rev-vdW-DF2, 0.33 (37%) in r²SCAN+rVV10, 0.18 (21%) in optB88-vdW and 0.27 (30%) in RPBE. These are too few for a pass.", "A lower arrangement may exist. A fragment that is no step's reactant has seldom had such a start.", "Of 161 random states and tops on covered faces, a search twice as long from another seed found one lower by over 0.1 eV for 29 (18%), by 1.12 eV at most, and only a higher one for 25. It found one for 1 of the 2 that had none.", "In 14 random cases with no spin in the narrower cells, VASP's r²SCAN+rVV10 gave the saddles' heights over their two ends within 0.008 eV of this program's on average (1.0% of their mean size), and 0.04 eV at worst."], "search": "The learned potential PET-MAD relaxed 72 starts, and then 48 changes to the lowest. Some were set aside, as a spectator broke up (4 starts). Another learned potential relaxed the lowest again. DFT relaxed 5 of the proposed structures.", "reaction": "Cl(g) → Cl*", "its_energy_eV": {"covered": {"rev-vdW-DF2": -3.42, "r²SCAN+rVV10": -3.38, "optB88-vdW": -3.51, "RPBE": -2.63, "range": "0.88 eV, 27% of their mean size (0.13 eV without RPBE)", "signs": "agree"}, "clean": {"rev-vdW-DF2": -3.82, "r²SCAN+rVV10": -3.99, "optB88-vdW": -3.75, "RPBE": -3.24}}, "rise_from_the_clean_face_eV": {"rev-vdW-DF2": 0.4, "r²SCAN+rVV10": 0.61, "optB88-vdW": 0.24, "RPBE": 0.61, "range": "0.37 eV, 80% of their mean size (0.37 eV without RPBE)", "signs": "agree"}, "in_rev-vdW-DF2": {"bonded": "Cl to 1 Al and 2 Co", "bonded_on_the_clean_face": "Cl to 1 Al and 2 Co", "bonds_to_the_slab_Å": {"Cl1–Co(s)": [2.33, 2.39], "Cl1–Al(s)": [2.4]}, "bader_charge_e": -0.67, "work_function_eV": {"the_layer_alone": 3.8, "with_it": 4.19}, "wavenumbers_cm-1": "136 152 226", "to_the_nearest_spectators_Å": ["Cl1–H(l) 2.70", "Cl1–H(l) 2.90", "Cl1–H(l) 3.01"], "structure_Å": "Cl1 0.00 0.00 1.70; Al(s) -1.27 0.99 -0.07; Co(s) -0.25 -1.35 -0.19; Co(s) 1.25 0.84 -0.16; H(l) 1.71 1.80 2.76; H(l) -2.49 -1.25 2.50; H(l) 1.15 -2.60 2.69"}, "run_times": ["a search for a fragment's layers with the learned potential PET-MAD (134 atoms): 3,899 s on 16 vCPUs (AMD EPYC).", "anneals by molecular dynamics, and relaxations with a learned potential, and not DFT (99 atoms): 105 s on one shared H100.", "relaxations with a learned potential, and not DFT, 2 runs (99 to 100 atoms): 2 s each on one shared H100.", "rev-vdW-DF2 relaxation of a slab in our DFT code, 10 runs (99 to 100 atoms): 46 to 355 s each on 16 vCPUs (AMD EPYC, Intel Xeon).", "rev-vdW-DF2 single point on a slab in our DFT code, with a search for lower electronic states, 5 runs (99 to 100 atoms): 21 to 1,712 s each on 16 vCPUs (AMD EPYC, Intel Xeon).", "a search for a fragment's poses with the learned potential PET-MAD (65 atoms): 54 s on 16 vCPUs (AMD EPYC).", "a search for a fragment's poses among spectators with the learned potential PET-MAD (100 atoms): 359 s on 16 vCPUs (Intel Xeon).", "r²SCAN+rVV10 single point on a slab in our DFT code, with a search for lower electronic states, 2 runs (99 to 100 atoms): 80 to 101 s each on 16 vCPUs (AMD EPYC).", "optB88-vdW single point on a slab in our DFT code, with a search for lower electronic states, 2 runs (99 to 100 atoms): 32 to 58 s each on 16 vCPUs (AMD EPYC, Intel Xeon).", "RPBE single point on a slab in our DFT code, with a search for lower electronic states, 2 runs (99 to 100 atoms): 42 to 45 s each on 16 vCPUs (AMD EPYC, Intel Xeon).", "rev-vdW-DF2 force constants of an adsorbate by finite differences in our DFT code (100 atoms): 155 s on 16 vCPUs (Intel Xeon)."]}